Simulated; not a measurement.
{"formula": "Nd4MnOSe6", "space_group": "P6_3mc", "property": "infrared spectrum", "method": {"name": "r²SCAN, from the harmonic vibrations at Γ and the Born charges, with those charges from Berry phases, and with the electronic permittivity in PBEsol+U (U = 3.9 eV on Mn)", "program": "our DFT code", "known_error": "In our tests of r²SCAN on 200 measured infrared and Raman lines of 41 crystals, half of the frequencies were within 1.6% and nine in ten within 7%, soft ones worst, but no intensity was compared with a measurement; none of those tests used our PAW files with 4f in the core or was on a magnet."}, "notes": ["By symmetry, the optical modes are 12E2, seen in Raman spectra alone; 8A1 + 11E1, seen in both Raman and infrared spectra; and 3A2 + 9B1 + 3B2, seen in neither.", "Only a few kinds of bond are examined in naming a mode's motion, so it may also stretch others.", "The lines are at their harmonic, transverse frequencies. Stability away from Γ wasn't calculated. Intensities are areas, averaged over directions and for a mole of the formula as it's written. A relative one has the largest as 100, and is null where symmetry forbids the line. Brackets give the direction of the field that is absorbed. Only the main shares of the kinetic energy are given.", "The remaining notes are on the crystal's structure and ground state.", "Nd is calculated as trivalent, with its 4f electrons held in the core, so their moment and levels are left out. Its PAW file is pslibrary's, regenerated with an added f projector that was set by agreement with VASP.", "r²SCAN can choose the wrong magnetic order, or give one to a crystal that really has none."], "caution": "Some of these results are doubtful; see the notes after them.", "structure": {"cell": {"a": 9.671, "c": 7.012}, "sites": [["Nd", "2b", "1/3", "2/3", 0], ["Nd", "6c", 0.2008, 0.7992, 0.454], ["Mn", "2a", 0, 0, 0.2851], ["O", "2b", "1/3", "2/3", 0.3355], ["Se", "6c", 0.1266, 0.8734, 0.0587], ["Se", "6c", 0.4689, 0.5311, 0.7381]], "relaxed_in": "r²SCAN", "starting_structure": "a measured one from the Crystallography Open Database"}, "values": {"infrared_active_lines": 19, "strongest_line_cm-1": 381, "its_intensity_km_per_mol": 1431, "total_intensity_km_per_mol": 5660, "highest_polar_longitudinal_frequency_cm-1": 406, "lines": [{"frequency_cm-1": 23, "symmetry": "E2", "relative_intensity": null, "raman_active": true, "kinetic_energy": "Nd 72%, Se 28%"}, {"frequency_cm-1": 55, "symmetry": "E1 (⊥ c)", "relative_intensity": 9, "raman_active": true, "kinetic_energy": "Nd 67%, Se 32%"}, {"frequency_cm-1": 61, "symmetry": "A2", "relative_intensity": null, "raman_active": false, "kinetic_energy": "Nd 81%, Se 19%", "motion": "turns Nd₄O groups"}, {"frequency_cm-1": 68, "symmetry": "B1", "relative_intensity": null, "raman_active": false, "kinetic_energy": "Nd 84%", "motion": "shifts Nd₄O groups"}, {"frequency_cm-1": 68, "symmetry": "B2", "relative_intensity": null, "raman_active": false, "kinetic_energy": "Nd 83%, Se 17%", "motion": "turns Nd₄O groups"}, {"frequency_cm-1": 72, "symmetry": "E2", "relative_intensity": null, "raman_active": true, "kinetic_energy": "Nd 48%, Se 30%, Mn 22%"}, {"frequency_cm-1": 73, "symmetry": "E2", "relative_intensity": null, "raman_active": true, "kinetic_energy": "Nd 53%, Se 41%"}, {"frequency_cm-1": 80, "symmetry": "A1 (∥ c)", "relative_intensity": 0, "raman_active": true, "kinetic_energy": "Mn 59%, Se 27%"}, {"frequency_cm-1": 85, "symmetry": "E1 (⊥ c)", "relative_intensity": 0, "raman_active": true, "kinetic_energy": "Nd 58%, Se 37%"}, {"frequency_cm-1": 86, "symmetry": "E1 (⊥ c)", "relative_intensity": 0, "raman_active": true, "kinetic_energy": "Nd 51%, Se 26%, Mn 23%"}, {"frequency_cm-1": 88, "symmetry": "E2", "relative_intensity": null, "raman_active": true, "kinetic_energy": "Nd 54%, Se 34%"}, {"frequency_cm-1": 105, "symmetry": "B2", "relative_intensity": null, "raman_active": false, "kinetic_energy": "Se 99%"}, {"frequency_cm-1": 107, "symmetry": "E2", "relative_intensity": null, "raman_active": true, "kinetic_energy": "Se 54%, Nd 41%"}, {"frequency_cm-1": 112, "symmetry": "B1", "relative_intensity": null, "raman_active": false, "kinetic_energy": "Mn 52%, Se 41%"}, {"frequency_cm-1": 115, "symmetry": "A2", "relative_intensity": null, "raman_active": false, "kinetic_energy": "Se 100%"}, {"frequency_cm-1": 116, "symmetry": "E1 (⊥ c)", "relative_intensity": 31, "raman_active": true, "kinetic_energy": "Nd 57%, Se 41%"}, {"frequency_cm-1": 122, "symmetry": "E1 (⊥ c)", "relative_intensity": 2, "raman_active": true, "kinetic_energy": "Se 58%, Nd 41%"}, {"frequency_cm-1": 123, "symmetry": "E2", "relative_intensity": null, "raman_active": true, "kinetic_energy": "Se 91%"}, {"frequency_cm-1": 125, "symmetry": "A1 (∥ c)", "relative_intensity": 0, "raman_active": true, "kinetic_energy": "Nd 48%, Se 43%"}, {"frequency_cm-1": 130, "symmetry": "A1 (∥ c)", "relative_intensity": 73, "raman_active": true, "kinetic_energy": "Se 53%, Nd 27%, Mn 20%", "motion": "stretches Mn–Se"}, {"frequency_cm-1": 133, "symmetry": "B1", "relative_intensity": null, "raman_active": false, "kinetic_energy": "Se 70%, Nd 29%"}, {"frequency_cm-1": 134, "symmetry": "E1 (⊥ c)", "relative_intensity": 85, "raman_active": true, "kinetic_energy": "Se 64%, Nd 31%"}, {"frequency_cm-1": 136, "symmetry": "E2", "relative_intensity": null, "raman_active": true, "kinetic_energy": "Se 58%, Mn 38%"}, {"frequency_cm-1": 137, "symmetry": "A1 (∥ c)", "relative_intensity": 8, "raman_active": true, "kinetic_energy": "Se 72%, Nd 28%"}, {"frequency_cm-1": 140, "symmetry": "E2", "relative_intensity": null, "raman_active": true, "kinetic_energy": "Se 58%, Nd 39%"}, {"frequency_cm-1": 142, "symmetry": "E1 (⊥ c)", "relative_intensity": 1, "raman_active": true, "kinetic_energy": "Se 84%"}, {"frequency_cm-1": 151, "symmetry": "B1", "relative_intensity": null, "raman_active": false, "kinetic_energy": "Nd 73%, Se 24%"}, {"frequency_cm-1": 155, "symmetry": "E1 (⊥ c)", "relative_intensity": 14, "raman_active": true, "kinetic_energy": "Se 88%"}, {"frequency_cm-1": 156, "symmetry": "A1 (∥ c)", "relative_intensity": 0, "raman_active": true, "kinetic_energy": "Se 70%, Nd 27%"}, {"frequency_cm-1": 158, "symmetry": "E2", "relative_intensity": null, "raman_active": true, "kinetic_energy": "Se 69%, Mn 18%", "motion": "stretches Mn–Se"}, {"frequency_cm-1": 159, "symmetry": "B1", "relative_intensity": null, "raman_active": false, "kinetic_energy": "Se 66%, Nd 27%", "motion": "stretches Mn–Se"}, {"frequency_cm-1": 160, "symmetry": "E2", "relative_intensity": null, "raman_active": true, "kinetic_energy": "Se 68%, Nd 31%"}, {"frequency_cm-1": 162, "symmetry": "A2", "relative_intensity": null, "raman_active": false, "kinetic_energy": "Se 81%, Nd 19%"}, {"frequency_cm-1": 168, "symmetry": "B1", "relative_intensity": null, "raman_active": false, "kinetic_energy": "Se 65%, Mn 21%"}, {"frequency_cm-1": 169, "symmetry": "A1 (∥ c)", "relative_intensity": 0, "raman_active": true, "kinetic_energy": "Se 75%, Nd 21%"}, {"frequency_cm-1": 169, "symmetry": "B2", "relative_intensity": null, "raman_active": false, "kinetic_energy": "Se 85%, Nd 15%"}, {"frequency_cm-1": 175, "symmetry": "E2", "relative_intensity": null, "raman_active": true, "kinetic_energy": "Se 67%, Nd 32%"}, {"frequency_cm-1": 175, "symmetry": "E1 (⊥ c)", "relative_intensity": 0, "raman_active": true, "kinetic_energy": "Se 66%, Mn 24%", "motion": "stretches Mn–Se"}, {"frequency_cm-1": 178, "symmetry": "B1", "relative_intensity": null, "raman_active": false, "kinetic_energy": "Se 84%"}, {"frequency_cm-1": 184, "symmetry": "E1 (⊥ c)", "relative_intensity": 12, "raman_active": true, "kinetic_energy": "Se 61%, Mn 25%"}, {"frequency_cm-1": 191, "symmetry": "A1 (∥ c)", "relative_intensity": 1, "raman_active": true, "kinetic_energy": "Nd 81%, Se 17%", "motion": "stretches Nd–O symmetrically"}, {"frequency_cm-1": 208, "symmetry": "B1", "relative_intensity": null, "raman_active": false, "kinetic_energy": "Nd 53%, Se 37%"}, {"frequency_cm-1": 378, "symmetry": "B1", "relative_intensity": null, "raman_active": false, "kinetic_energy": "O 97%", "motion": "stretches Nd–O antisymmetrically"}, {"frequency_cm-1": 381, "symmetry": "E1 (⊥ c)", "relative_intensity": 100, "raman_active": true, "kinetic_energy": "O 96%", "motion": "stretches Nd–O antisymmetrically"}, {"frequency_cm-1": 381, "symmetry": "A1 (∥ c)", "relative_intensity": 59, "raman_active": true, "kinetic_energy": "O 97%", "motion": "stretches Nd–O antisymmetrically"}, {"frequency_cm-1": 385, "symmetry": "E2", "relative_intensity": null, "raman_active": true, "kinetic_energy": "O 96%", "motion": "stretches Nd–O antisymmetrically"}]}, "ground_state": {"method": "r²SCAN", "program": "our DFT code", "energy_above_hull_meV_per_atom": 18, "magnetic_order_without_4f_moments": "antiferromagnetic"}, "notes_on_the_results": {"notes": ["HSE06 gave no electronic permittivity. The response to a field didn't converge with the k-points of our usual mesh, and no finer one was run. So PBEsol stood in for HSE06, with a U of 3.9 eV on Mn. In our tests PBEsol+U's value was 8 to 34% above HSE06's in seven magnets, and 81% in one with a narrow gap, so it doesn't compare well with another crystal's in HSE06.", "The second strongest line, at 134 cm⁻¹, is 85% as strong as the strongest, so a small error could make them change places.", "The Born charges, as means over directions and each element's atoms, are 4.28 for Nd, 2.49 for Mn, −3.47 for O and −2.69 for Se. A line's dipole needn't follow from the mean Born charges, since their principal values run from 2.17 to 3.14 for Mn.", "The remaining notes are on the crystal's structure and ground state.", "Without a U, the gap in r²SCAN of a compound with moments on an open d shell can be several times too narrow."]}, "run_times": {"this_property": ["Our DFT code, r²SCAN finite-difference Γ-point phonons with their ground state (24 atoms, 36 k-points, spin-polarised): 21 min on 16 vCPUs (AMD EPYC).", "Our DFT code, r²SCAN single point with Berry-phase polarisation (24 atoms, 36 k-points, spin-polarised): 93 s on 4 vCPUs (AMD EPYC).", "Our DFT code, r²SCAN single point with Berry-phase polarisation, 18 runs (24 atoms, 36 k-points, spin-polarised): 37 to 61 s each on 16 vCPUs (AMD EPYC), summing to 14 min.", "Our DFT code, HSE06 single point (24 atoms, 12 k-points, spin-polarised): 5.5 min on 16 vCPUs (AMD EPYC).", "Our DFT code, HSE06 DFPT permittivity and Born charges with their ground state (24 atoms, 12 k-points, spin-polarised): 27 min on 32 vCPUs (AMD EPYC).", "Our DFT code, PBEsol+U single point (24 atoms, 36 k-points, spin-polarised): 2.1 min on 4 vCPUs (Intel Xeon).", "Our DFT code, PBEsol+U single point (24 atoms, 96 k-points, spin-polarised): 60 s on 16 vCPUs (AMD EPYC).", "Our DFT code, PBEsol+U single point with band energies, 2 runs (24 atoms, 96 k-points, spin-polarised): 1.8 min (bands at 31 k-points) and 2.3 min (bands at 50 k-points) on 16 vCPUs (AMD EPYC).", "Our DFT code, PBEsol+U DFPT permittivity and Born charges with their ground state (24 atoms, 12 k-points, spin-polarised): 2.9 min on 16 vCPUs (AMD EPYC).", "Our DFT code, PBEsol+U DFPT permittivity and Born charges with their ground state (24 atoms, 36 k-points, 288-point k-mesh for the field's response in a reduced basis, spin-polarised): 12 min on 32 vCPUs (Intel Xeon).", "Together these used 34 vCPU-hours."]}}